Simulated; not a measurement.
{"formula": "SrMg2ZnF8", "space_group": "Cmmm", "property": "relaxed structure and formation energy", "method": {"name": "r²SCAN", "program": "dft", "known_error": "On oxides and halides in our tests, it missed measured formation enthalpies by 0.07 eV per atom and volumes by 1% on average. Its competing phases and elements may have used one too. Put on one zero, their energies agreed within 0.13 meV per atom in nine of ten, but about one magnetic run in fifty ended in another state."}, "notes": ["A learned potential took the relaxation's first steps, and DFT finished it. No distortion of lower symmetry was looked for, except any that an order of spins or orbitals brings, so the crystal may be unstable against one.", "The hull is built from a list of measured and predicted phases of these elements, in the same method. Most of those were relaxed by a learned potential and then loosely by DFT, which in a few left the potential's cell as it was.", "A label such as F1 counts that element's sites, in the structure's order.", "The formation energy is relative to fcc Sr (ferromagnetic in r²SCAN, unlike the real metal; the moments lower that metal by about 8 meV per Sr atom), hcp Mg, hcp Zn and F₂ molecules.", "Our list of phases has no other structure of this formula, so none was compared.", "The gap of a halide in r²SCAN is typically 25 to 35% too narrow, by our tests."], "values": {"formation_energy_eV_per_atom": -3.533, "energy_above_hull_meV_per_atom": 92, "cohesive_energy_eV_per_atom": 4.68, "band_gap_eV": 6.28, "gap_is_direct": false, "least_direct_gap_eV": 6.43, "density_g_per_cm3": 3.78, "volume_Å3_per_atom": 12.96, "magnetic_order": "none", "dimensions_of_bonding": 3, "is_polar": false, "nearest_neighbours_Å": {"Mg–F": 1.96, "Zn–F": 2.01, "Sr–F": 2.34}, "neighbours": {"Sr": "6 F (2 at 2.34 and 4 at 2.35 Å) [SrF₆ octahedron, angles 76 to 104°]", "Mg": "6 F (2 at 1.96, 2 at 2.06 and 2 at 2.09 Å) [MgF₆ octahedron, angles 69 to 104°]", "Zn": "6 F (4 at 2.01 and 2 at 2.14 Å) [ZnF₆ octahedron]", "F1": "2 Mg at 2.09 Å (111° apart) and 1 Sr at 2.34 Å", "F2": "2 Mg at 2.06 Å and 1 Zn at 2.14 Å", "F3": "1 Mg at 1.96 Å, 1 Zn at 2.01 Å and 1 Sr at 2.35 Å"}, "shortest_distances_of_other_pairs_Å": {"Mg–Mg": 3.06, "Sr–Zn": 3.25, "Mg–Zn": 3.73, "Sr–Mg": 3.81}, "lowest_mixture_of_other_formulas": [{"formula": "MgF2", "space_group": "P4_2/mnm", "share_of_atoms": 0.5, "formation_energy_eV_per_atom": -3.835, "structure_is_from": "the Materials Project"}, {"formula": "SrF2", "space_group": "Fm-3m", "share_of_atoms": 0.25, "formation_energy_eV_per_atom": -4.24, "structure_is_from": "the Materials Project"}, {"formula": "ZnF2", "space_group": "P4_2/mnm", "share_of_atoms": 0.25, "formation_energy_eV_per_atom": -2.591, "structure_is_from": "the Materials Project"}], "energy_above_that_mixture_meV_per_atom": 92}, "structure": {"cell": {"a": 6.798, "b": 7.033, "c": 6.505}, "sites": [["Sr", "2a", 0, 0, 0], ["Mg", "4l", 0, 0.5, 0.2646], ["Zn", "2d", 0, 0, 0.5], ["F", "4i", 0, 0.3326, 0], ["F", "4j", 0, 0.3049, 0.5], ["F", "8o", 0.2128, 0, 0.2849]], "relaxed_in": "r²SCAN", "before_relaxation": {"source": "a calculated one from the Alexandria database", "space_group": "Cmmm", "cell": {"a": 6.91, "b": 7.117, "c": 6.588}, "sites": [["Sr", "2a", 0, 0, 0], ["Mg", "4l", 0, 0.5, 0.2642], ["Zn", "2d", 0, 0, 0.5], ["F", "4i", 0, 0.332, 0], ["F", "4j", 0, 0.3054, 0.5], ["F", "8o", 0.2122, 0, 0.2831]]}}, "notes_on_the_results": {"notes": ["Through its 6 F, Sr shares edges with 2 Zn, and corners with 8 Mg. Through its 6 F, Mg shares edges with 2 Mg, and corners with 4 Sr and 4 Zn. Through its 6 F, Zn shares edges with 2 Sr, and corners with 8 Mg.", "No moments survive from a start with parallel spins.", "The band gap is indirect, from the zone-boundary point k = (0, 0, 0.5) to Γ. The least direct gap lies at Γ. Here k is in the reciprocal axes of the conventional cell."]}, "run_times": {"relaxation_and_ground_state": ["The learned potential PET-MAD, first guess at the structure, which DFT may not use (12 atoms): 12 s on 4 vCPUs (Intel Xeon).", "r²SCAN single point, 2 runs (12 atoms): 11 s (72 k-points, spin-polarised) and 15 s (256 k-points) on 4 vCPUs (AMD EPYC).", "r²SCAN relaxation (12 atoms, 72 k-points, 4 steps): 16 s on 4 vCPUs (AMD EPYC).", "r²SCAN single point with band energies, 2 runs (12 atoms, 72 k-points): 10 s (bands at 26 k-points) and 13 s (bands at 91 k-points) on 4 vCPUs (AMD EPYC).", "Together these used 5.1 vCPU-minutes."]}}